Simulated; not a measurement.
{"formula": "Cs3RbAg2F9", "space_group": "P-3m1", "property": "electric field gradients and quadrupole couplings", "method": {"name": "r²SCAN", "program": "dft", "known_error": "In our tests on 74 crystals, none a known magnet or with a U, 83 quadrupole couplings lay typically 10% from the measured ones, but small ones can be far off, and in four salts with nearly degenerate d orbitals Fe's Mössbauer splittings were mostly 1.6 to 3 times too large."}, "notes": ["The gradients are for atoms at rest. Vzz is the tensor's principal value of largest size. A coupling is the size of eQVzz/h, for the isotope's tabulated quadrupole moment Q (Stone, IAEA, INDC(NDS)-0833, 2021). A site's number counts its element's sites in the structure's order.", "The remaining notes are on the crystal's structure and ground state.", "r²SCAN can choose the wrong magnetic order, or give one to a crystal that really has none."], "caution": "Some of these results are doubtful; see the notes after them.", "structure": {"cell": {"a": 6.437, "c": 8.108}, "sites": [["Cs", "1a", 0, 0, 0], ["Cs", "2d", "1/3", "2/3", 0.3345], ["Rb", "1b", 0, 0, 0.5], ["Ag", "2d", "1/3", "2/3", 0.8575], ["F", "3e", 0.5, 0, 0], ["F", "6i", 0.1812, 0.8188, 0.7047]], "relaxed_in": "r²SCAN", "starting_structure": "a calculated one from the Alexandria database"}, "values": {"sites": {"Cs1": {"Vzz_1e21_V_per_m2": -1.6, "asymmetry": 0.95, "isotope": "133Cs", "quadrupole_coupling_size_MHz": 0.133, "highest_NQR_line_MHz": 0.026}, "Cs2": {"Vzz_1e21_V_per_m2": 2.4, "asymmetry": 0.68, "isotope": "133Cs", "quadrupole_coupling_size_MHz": 0.199, "highest_NQR_line_MHz": 0.041}, "Rb": {"Vzz_1e21_V_per_m2": -4.63, "asymmetry": 0.29, "Vzz_axis": "at 56° to its shortest bond (to F)", "isotope": "87Rb", "quadrupole_coupling_size_MHz": 14.9, "highest_NQR_line_MHz": 7.58}, "Ag": {"Vzz_1e21_V_per_m2": -11.3, "asymmetry": 0.09}, "F1": {"Vzz_1e21_V_per_m2": 18.4, "asymmetry": 0.02}, "F2": {"Vzz_1e21_V_per_m2": 13.1, "asymmetry": 0.02}}}, "ground_state": {"method": "r²SCAN", "program": "dft", "energy_above_hull_meV_per_atom": 24, "magnetic_order": "antiferromagnetic"}, "notes_on_the_results": {"notes": ["The gradients are those of the magnetic state, whose order, uneven filling of the orbitals or slight distortion can give a site a gradient or an asymmetry that the structure's symmetry forbids. Where it makes a site's atoms differ, the largest is given. Vzz runs from +16.5 to +18.4 at F1 and from +8.1 to +13.1 at F2. An NQR line leaves out the hyperfine field of that order, which would split it.", "Where the asymmetry is near 1, Vzz's sign and axis say little.", "The remaining notes are on the crystal's structure and ground state.", "In its magnetic order, a distortion strains the crystal by up to 2.0% and shifts atoms by up to 0.05 Å, which is averaged out in the structure that is given.", "Without a U, the gap in r²SCAN of a compound with moments on an open d shell can be several times too narrow."]}, "run_times": {"this_property": ["r²SCAN single point with electric field gradients (30 atoms, 72 k-points, spin-polarised): 95 s on 16 vCPUs (Intel Xeon)."]}}